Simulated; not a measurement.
{"series": "Ions by the loss of X from TiClX, in the gas", "what_changes": "the ligand X", "about": "These values are gathered from the members' own records, and the series may have further members that aren't given here. A pair of members is compared in the methods that have both. The methods disagree on it if two put it in opposite orders, each by more than any stated margin, and it's otherwise too close to tell if one is within that margin. Signs are counted likewise. A percentage is null where the mean size is within the margin. Agreement between methods doesn't show that they're right.", "quantities": [{"quantity": "the threshold at 0 K of dissociative attachment, with the electron on what is lost, in eV", "methods_and_checks": ["A threshold is the least energy that an electron has to bring for the parts at rest, with no barrier or resonance calculated, and a negative one means that the step gives out energy. Single points in PySCF, in a triple-zeta basis with diffuse functions (quadruple zeta for CCSD(T)), on ωB97X-D3(BJ) structures, with a shared spin–orbit shift and, unless the value is vertical, zero-point energy. A member may never have been made. Each ion has the lowest form that any start reached. Other isomers weren't searched for, and may lie lower. Thresholds of attachment aren't checked against measurements."], "members": [{"member": "e⁻ + TiCpCl → TiCl + Cp⁻ (X = Cp)", "ωB97M-V": 2.81, "PBE0-D3(BJ)": 2.79, "r²SCAN-D4": 2.75, "B2GP-PLYP-D3(BJ)": 2.88, "CCSD(T)": 3.07}, {"member": "e⁻ + TiHCl → TiCl + H⁻ (X = H)", "ωB97M-V": 2.08, "PBE0-D3(BJ)": 2.06, "r²SCAN-D4": 2.0, "B2GP-PLYP-D3(BJ)": 2.24, "CCSD(T)": 2.16}, {"member": "e⁻ + TiMeCl → TiCl + CH3⁻ (X = Me)", "ωB97M-V": 2.7, "PBE0-D3(BJ)": 2.72, "r²SCAN-D4": 2.69, "B2GP-PLYP-D3(BJ)": 2.75, "CCSD(T)": 2.79}, {"member": "e⁻ + TiEtCl → TiCl + C2H5⁻ (X = Et)", "note": "TiEtCl has 1 further Ti–H contact at a bonding distance (2.10 Å).", "ωB97M-V": 2.79, "PBE0-D3(BJ)": 2.85, "r²SCAN-D4": 2.86, "B2GP-PLYP-D3(BJ)": 2.87, "CCSD(T)": 2.93}, {"member": "e⁻ + TiFCl → TiCl + F⁻ (X = F)", "ωB97M-V": 3.05, "PBE0-D3(BJ)": 3.02, "r²SCAN-D4": 3.11, "B2GP-PLYP-D3(BJ)": 3.07, "CCSD(T)": 3.21}, {"member": "e⁻ + TiClBr → TiCl + Br⁻ (X = Br)", "ωB97M-V": 1.06, "PBE0-D3(BJ)": 1.04, "r²SCAN-D4": 1.04, "B2GP-PLYP-D3(BJ)": 1.2, "CCSD(T)": 1.23}, {"member": "e⁻ + TiClI → TiCl + I⁻ (X = I)", "ωB97M-V": 0.59, "PBE0-D3(BJ)": 0.6, "r²SCAN-D4": 0.56, "B2GP-PLYP-D3(BJ)": 0.79, "CCSD(T)": 0.75}, {"member": "e⁻ + TiCl(NH2) → TiCl + NH2⁻ (X = NH2, amido)", "ωB97M-V": 3.36, "PBE0-D3(BJ)": 3.38, "r²SCAN-D4": 3.4, "B2GP-PLYP-D3(BJ)": 3.41, "CCSD(T)": 3.48}, {"member": "e⁻ + TiCl(NMe2) → TiCl + NMe2⁻ (X = NMe2, dimethylamido)", "ωB97M-V": 3.03, "PBE0-D3(BJ)": 3.07, "r²SCAN-D4": 3.1, "B2GP-PLYP-D3(BJ)": 3.17, "CCSD(T)": 3.32}, {"member": "e⁻ + TiCl(OH) → TiCl + OH⁻ (X = OH, hydroxo)", "ωB97M-V": 3.53, "PBE0-D3(BJ)": 3.53, "r²SCAN-D4": 3.56, "B2GP-PLYP-D3(BJ)": 3.61, "CCSD(T)": 3.71}, {"member": "e⁻ + TiCl(OMe) → TiCl + OCH3⁻ (X = OMe, methoxo)", "ωB97M-V": 3.28, "PBE0-D3(BJ)": 3.25, "r²SCAN-D4": 3.29, "B2GP-PLYP-D3(BJ)": 3.45, "CCSD(T)": 3.57}, {"member": "e⁻ + TiCl(OEt) → TiCl + OEt⁻ (X = OEt, ethoxo)", "ωB97M-V": 3.18, "PBE0-D3(BJ)": 3.15, "r²SCAN-D4": 3.16, "B2GP-PLYP-D3(BJ)": 3.34, "CCSD(T)": 3.47}], "agreement": {"margin": 0.05, "all methods": {"on_each_member's_sign": {"agree": 12, "disagree": 0}, "on_each_pair's_order": {"agree": 61, "disagree": 2, "too_close_to_tell": 3}}, "PBE0-D3(BJ) against ωB97M-V": {"on_each_member's_sign": {"agree": 12, "disagree": 0}, "on_each_pair's_order": {"agree": 64, "disagree": 0, "too_close_to_tell": 2}, "mean_difference": 0.0, "mean_absolute_difference_as_percent_of_the_mean_size": 1.0, "mean_absolute_difference_in_changes_between_members_as_percent_of_their_mean_size": 3.5}, "r²SCAN-D4 against ωB97M-V": {"on_each_member's_sign": {"agree": 12, "disagree": 0}, "on_each_pair's_order": {"agree": 63, "disagree": 0, "too_close_to_tell": 3}, "mean_difference": 0.005, "mean_absolute_difference_as_percent_of_the_mean_size": 1.6, "mean_absolute_difference_in_changes_between_members_as_percent_of_their_mean_size": 6.0}, "B2GP-PLYP-D3(BJ) against ωB97M-V": {"on_each_member's_sign": {"agree": 12, "disagree": 0}, "on_each_pair's_order": {"agree": 63, "disagree": 0, "too_close_to_tell": 3}, "mean_difference": 0.11, "mean_absolute_difference_as_percent_of_the_mean_size": 4.2, "mean_absolute_difference_in_changes_between_members_as_percent_of_their_mean_size": 7.0}, "CCSD(T) against ωB97M-V": {"on_each_member's_sign": {"agree": 12, "disagree": 0}, "on_each_pair's_order": {"agree": 62, "disagree": 1, "too_close_to_tell": 3}, "mean_difference": 0.186, "mean_absolute_difference_as_percent_of_the_mean_size": 7.1, "mean_absolute_difference_in_changes_between_members_as_percent_of_their_mean_size": 9.2}}}, {"quantity": "the threshold at 0 K of dissociative ionisation, in eV", "methods_and_checks": ["A threshold is the least energy that an electron has to bring for the parts at rest, with no barrier or resonance calculated, and a negative one means that the step gives out energy. Single points in PySCF, in a triple-zeta basis with diffuse functions (quadruple zeta for CCSD(T)), on ωB97X-D3(BJ) structures, with a shared spin–orbit shift and, unless the value is vertical, zero-point energy. A member may never have been made. Each ion has the lowest form that any start reached. Other isomers weren't searched for, and may lie lower. The check that follows covers only the members that are marked as within it. On 16 measured thresholds of dissociative ionisation (of halomethanes, three hydrides and three carbonyls), ωB97M-V is off by a mean of 0.25 eV (2.1%), which passes the limit of 3% that was set beforehand, as do its trends."], "members": [{"member": "e⁻ + TiCpCl → TiCl⁺ + Cp + 2 e⁻ (X = Cp)", "note": "ωB97M-V is 0.38 eV from CCSD(T) for this value, so the main value is unsure.", "ωB97M-V": 11.51, "PBE0-D3(BJ)": 11.58, "r²SCAN-D4": 11.62, "B2GP-PLYP-D3(BJ)": 11.67, "CCSD(T)": 11.89}, {"member": "e⁻ + TiHCl → TiCl⁺ + H + 2 e⁻ (X = H)", "ωB97M-V": 9.76, "PBE0-D3(BJ)": 9.7, "r²SCAN-D4": 9.86, "B2GP-PLYP-D3(BJ)": 9.71, "CCSD(T)": 9.89}, {"member": "e⁻ + TiMeCl → TiCl⁺ + CH3 + 2 e⁻ (X = Me)", "ωB97M-V": 9.67, "PBE0-D3(BJ)": 9.71, "r²SCAN-D4": 9.74, "B2GP-PLYP-D3(BJ)": 9.66, "CCSD(T)": 9.84}, {"member": "e⁻ + TiEtCl → TiCl⁺ + C2H5 + 2 e⁻ (X = Et)", "note": "TiEtCl has 1 further Ti–H contact at a bonding distance (2.10 Å).", "ωB97M-V": 9.46, "PBE0-D3(BJ)": 9.52, "r²SCAN-D4": 9.6, "B2GP-PLYP-D3(BJ)": 9.49, "CCSD(T)": 9.7}, {"member": "e⁻ + TiFCl → TiCl⁺ + F + 2 e⁻ (X = F)", "ωB97M-V": 13.29, "PBE0-D3(BJ)": 13.29, "r²SCAN-D4": 13.58, "B2GP-PLYP-D3(BJ)": 13.38, "CCSD(T)": 13.55}, {"member": "e⁻ + TiClBr → TiCl⁺ + Br + 2 e⁻ (X = Br)", "ωB97M-V": 11.2, "PBE0-D3(BJ)": 11.36, "r²SCAN-D4": 11.54, "B2GP-PLYP-D3(BJ)": 11.4, "CCSD(T)": 11.5}, {"member": "e⁻ + TiClI → TiCl⁺ + I + 2 e⁻ (X = I)", "ωB97M-V": 10.43, "PBE0-D3(BJ)": 10.62, "r²SCAN-D4": 10.75, "B2GP-PLYP-D3(BJ)": 10.66, "CCSD(T)": 10.69}, {"member": "e⁻ + TiCl(NH2) → TiCl⁺ + NH2 + 2 e⁻ (X = NH2, amido)", "ωB97M-V": 10.94, "PBE0-D3(BJ)": 10.98, "r²SCAN-D4": 11.11, "B2GP-PLYP-D3(BJ)": 11.01, "CCSD(T)": 11.2}, {"member": "e⁻ + TiCl(NMe2) → TiCl⁺ + NMe2 + 2 e⁻ (X = NMe2, dimethylamido)", "note": "ωB97M-V is 0.42 eV from CCSD(T) for this value, so the main value is unsure.", "ωB97M-V": 10.41, "PBE0-D3(BJ)": 10.53, "r²SCAN-D4": 10.68, "B2GP-PLYP-D3(BJ)": 10.6, "CCSD(T)": 10.83}, {"member": "e⁻ + TiCl(OH) → TiCl⁺ + OH + 2 e⁻ (X = OH, hydroxo)", "ωB97M-V": 12.15, "PBE0-D3(BJ)": 12.17, "r²SCAN-D4": 12.35, "B2GP-PLYP-D3(BJ)": 12.3, "CCSD(T)": 12.49}, {"member": "e⁻ + TiCl(OMe) → TiCl⁺ + OCH3 + 2 e⁻ (X = OMe, methoxo)", "note": "ωB97M-V is 0.46 eV from CCSD(T) for this value, so the main value is unsure.", "ωB97M-V": 11.66, "PBE0-D3(BJ)": 11.69, "r²SCAN-D4": 11.86, "B2GP-PLYP-D3(BJ)": 11.91, "CCSD(T)": 12.11}, {"member": "e⁻ + TiCl(OEt) → TiCl⁺ + OEt + 2 e⁻ (X = OEt, ethoxo)", "note": "ωB97M-V is 0.49 eV from CCSD(T) for this value, so the main value is unsure. OEt keeps 1 imaginary mode, of up to 64i cm⁻¹, which pushing the atoms that way didn't remove.", "ωB97M-V": 11.64, "PBE0-D3(BJ)": 11.67, "r²SCAN-D4": 11.84, "B2GP-PLYP-D3(BJ)": 11.91, "CCSD(T)": 12.13}], "agreement": {"margin": 0.05, "all methods": {"on_each_member's_sign": {"agree": 12, "disagree": 0}, "on_each_pair's_order": {"agree": 63, "disagree": 1, "too_close_to_tell": 2}}, "PBE0-D3(BJ) against ωB97M-V": {"on_each_member's_sign": {"agree": 12, "disagree": 0}, "on_each_pair's_order": {"agree": 63, "disagree": 0, "too_close_to_tell": 3}, "mean_difference": 0.0583, "mean_absolute_difference_as_percent_of_the_mean_size": 0.6, "mean_absolute_difference_in_changes_between_members_as_percent_of_their_mean_size": 5.9}, "r²SCAN-D4 against ωB97M-V": {"on_each_member's_sign": {"agree": 12, "disagree": 0}, "on_each_pair's_order": {"agree": 64, "disagree": 0, "too_close_to_tell": 2}, "mean_difference": 0.201, "mean_absolute_difference_as_percent_of_the_mean_size": 1.8, "mean_absolute_difference_in_changes_between_members_as_percent_of_their_mean_size": 8.0}, "B2GP-PLYP-D3(BJ) against ωB97M-V": {"on_each_member's_sign": {"agree": 12, "disagree": 0}, "on_each_pair's_order": {"agree": 63, "disagree": 0, "too_close_to_tell": 3}, "mean_difference": 0.132, "mean_absolute_difference_as_percent_of_the_mean_size": 1.3, "mean_absolute_difference_in_changes_between_members_as_percent_of_their_mean_size": 9.4}, "CCSD(T) against ωB97M-V": {"on_each_member's_sign": {"agree": 12, "disagree": 0}, "on_each_pair's_order": {"agree": 63, "disagree": 0, "too_close_to_tell": 3}, "mean_difference": 0.308, "mean_absolute_difference_as_percent_of_the_mean_size": 2.8, "mean_absolute_difference_in_changes_between_members_as_percent_of_their_mean_size": 9.9}}}, {"quantity": "the threshold at 0 K of dissociative attachment, with the electron on what remains, in eV", "methods_and_checks": ["A threshold is the least energy that an electron has to bring for the parts at rest, with no barrier or resonance calculated, and a negative one means that the step gives out energy. Single points in PySCF, in a triple-zeta basis with diffuse functions (quadruple zeta for CCSD(T)), on ωB97X-D3(BJ) structures, with a shared spin–orbit shift and, unless the value is vertical, zero-point energy. A member may never have been made. Each ion has the lowest form that any start reached. Other isomers weren't searched for, and may lie lower. Thresholds of attachment aren't checked against measurements."], "members": [{"member": "e⁻ + TiCpCl → TiCl⁻ + Cp (X = Cp)", "ωB97M-V": 3.43, "PBE0-D3(BJ)": 3.55, "r²SCAN-D4": 3.56, "B2GP-PLYP-D3(BJ)": 3.58, "CCSD(T)": 3.6}, {"member": "e⁻ + TiHCl → TiCl⁻ + H (X = H)", "ωB97M-V": 1.68, "PBE0-D3(BJ)": 1.67, "r²SCAN-D4": 1.8, "B2GP-PLYP-D3(BJ)": 1.61, "CCSD(T)": 1.6}, {"member": "e⁻ + TiMeCl → TiCl⁻ + CH3 (X = Me)", "ωB97M-V": 1.59, "PBE0-D3(BJ)": 1.67, "r²SCAN-D4": 1.68, "B2GP-PLYP-D3(BJ)": 1.57, "CCSD(T)": 1.55}, {"member": "e⁻ + TiEtCl → TiCl⁻ + C2H5 (X = Et)", "note": "TiEtCl has 1 further Ti–H contact at a bonding distance (2.10 Å).", "ωB97M-V": 1.38, "PBE0-D3(BJ)": 1.48, "r²SCAN-D4": 1.54, "B2GP-PLYP-D3(BJ)": 1.4, "CCSD(T)": 1.41}, {"member": "e⁻ + TiFCl → TiCl⁻ + F (X = F)", "ωB97M-V": 5.22, "PBE0-D3(BJ)": 5.26, "r²SCAN-D4": 5.52, "B2GP-PLYP-D3(BJ)": 5.29, "CCSD(T)": 5.26}, {"member": "e⁻ + TiClBr → TiCl⁻ + Br (X = Br)", "ωB97M-V": 3.13, "PBE0-D3(BJ)": 3.33, "r²SCAN-D4": 3.48, "B2GP-PLYP-D3(BJ)": 3.31, "CCSD(T)": 3.21}, {"member": "e⁻ + TiClI → TiCl⁻ + I (X = I)", "ωB97M-V": 2.35, "PBE0-D3(BJ)": 2.59, "r²SCAN-D4": 2.68, "B2GP-PLYP-D3(BJ)": 2.57, "CCSD(T)": 2.4}, {"member": "e⁻ + TiCl(NH2) → TiCl⁻ + NH2 (X = NH2, amido)", "ωB97M-V": 2.86, "PBE0-D3(BJ)": 2.95, "r²SCAN-D4": 3.05, "B2GP-PLYP-D3(BJ)": 2.92, "CCSD(T)": 2.91}, {"member": "e⁻ + TiCl(NMe2) → TiCl⁻ + NMe2 (X = NMe2, dimethylamido)", "ωB97M-V": 2.33, "PBE0-D3(BJ)": 2.49, "r²SCAN-D4": 2.62, "B2GP-PLYP-D3(BJ)": 2.5, "CCSD(T)": 2.54}, {"member": "e⁻ + TiCl(OH) → TiCl⁻ + OH (X = OH, hydroxo)", "ωB97M-V": 4.07, "PBE0-D3(BJ)": 4.13, "r²SCAN-D4": 4.29, "B2GP-PLYP-D3(BJ)": 4.21, "CCSD(T)": 4.2}, {"member": "e⁻ + TiCl(OMe) → TiCl⁻ + OCH3 (X = OMe, methoxo)", "ωB97M-V": 3.58, "PBE0-D3(BJ)": 3.65, "r²SCAN-D4": 3.8, "B2GP-PLYP-D3(BJ)": 3.82, "CCSD(T)": 3.82}, {"member": "e⁻ + TiCl(OEt) → TiCl⁻ + OEt (X = OEt, ethoxo)", "note": "OEt keeps 1 imaginary mode, of up to 64i cm⁻¹, which pushing the atoms that way didn't remove.", "ωB97M-V": 3.56, "PBE0-D3(BJ)": 3.63, "r²SCAN-D4": 3.78, "B2GP-PLYP-D3(BJ)": 3.82, "CCSD(T)": 3.84}], "agreement": {"margin": 0.05, "all methods": {"on_each_member's_sign": {"agree": 12, "disagree": 0}, "on_each_pair's_order": {"agree": 63, "disagree": 1, "too_close_to_tell": 2}}, "PBE0-D3(BJ) against ωB97M-V": {"on_each_member's_sign": {"agree": 12, "disagree": 0}, "on_each_pair's_order": {"agree": 63, "disagree": 0, "too_close_to_tell": 3}, "mean_difference": 0.102, "mean_absolute_difference_as_percent_of_the_mean_size": 3.5, "mean_absolute_difference_in_changes_between_members_as_percent_of_their_mean_size": 6.0}, "r²SCAN-D4 against ωB97M-V": {"on_each_member's_sign": {"agree": 12, "disagree": 0}, "on_each_pair's_order": {"agree": 64, "disagree": 0, "too_close_to_tell": 2}, "mean_difference": 0.218, "mean_absolute_difference_as_percent_of_the_mean_size": 7.4, "mean_absolute_difference_in_changes_between_members_as_percent_of_their_mean_size": 7.6}, "B2GP-PLYP-D3(BJ) against ωB97M-V": {"on_each_member's_sign": {"agree": 12, "disagree": 0}, "on_each_pair's_order": {"agree": 63, "disagree": 0, "too_close_to_tell": 3}, "mean_difference": 0.118, "mean_absolute_difference_as_percent_of_the_mean_size": 4.5, "mean_absolute_difference_in_changes_between_members_as_percent_of_their_mean_size": 9.5}, "CCSD(T) against ωB97M-V": {"on_each_member's_sign": {"agree": 12, "disagree": 0}, "on_each_pair's_order": {"agree": 63, "disagree": 0, "too_close_to_tell": 3}, "mean_difference": 0.0967, "mean_absolute_difference_as_percent_of_the_mean_size": 4.0, "mean_absolute_difference_in_changes_between_members_as_percent_of_their_mean_size": 9.9}}}]}